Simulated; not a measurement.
{"formula": "Mg7Si8O22(O2)", "space_group": "C2/m", "property": "effective masses", "method": {"name": "r²SCAN without spin–orbit coupling or phonons, as the bare bands' conductivity masses, averaged over each edge's carriers at 300 K", "program": "The DFT code and BoltzTraP2 26.3.1"}, "notes": ["A carrier's mass is the harmonic mean over directions.", "The distance to the next band is the least at one k-point, among the states within 0.1 eV of the edge.", "A density-of-states mass gives the effective density of states at 300 K, and can lie under the conductivity mass where a band isn't parabolic.", "Values are capped at 50 mₑ. A heavier mass is only rough, and the interpolation's noise can make it far too light.", "Coordinates of k are in the reciprocal axes of the conventional cell.", "The remaining notes are on the crystal's structure and ground state.", "The gap in r²SCAN is typically 20 to 30% too narrow, by our tests."], "caution": "Some of these results are doubtful; see the notes after them.", "values": {"electron_mass_mₑ": 16, "electron_masses_by_direction_mₑ": {"at 29° from the normal to the ab plane": 8.0, "at 3° from [10−1]": 22, "along b": "over 50"}, "electron_density_of_states_mass_mₑ": 10, "effective_density_of_conduction_states_at_300_K_per_cm3": 7.9e+20, "conduction_bottom_at": "near k = (0.43, 0, 0.06)", "distance_to_the_next_conduction_band_eV": 0.82, "hole_mass_mₑ": "over 50", "hole_masses_by_direction_mₑ": {"along c": "over 50", "normal to the bc plane": "over 50", "along b": "over 50"}, "hole_density_of_states_mass_mₑ": 24, "effective_density_of_valence_states_at_300_K_per_cm3": 3e+21, "valence_top_at": "zone-boundary point k = (0, 1, 0)", "distance_to_the_next_valence_band_eV": 0.7}, "structure": {"cell": {"a": 9.611, "b": 18.12, "c": 5.268, "beta": 100.28}, "sites": [["Mg", "2a", 0, 0, 0], ["Mg", "4g", 0, 0.1799, 0], ["Mg", "4h", 0, 0.0999, 0.5], ["Mg", "4h", 0, 0.2638, 0.5], ["Si", "8j", 0.2062, 0.3288, 0.2451], ["Si", "8j", 0.2179, 0.4155, 0.7543], ["O", "4i", 0.0673, 0, 0.6089], ["O", "4i", 0.3351, 0, 0.2918], ["O", "8j", 0.1119, 0.0896, 0.1893], ["O", "8j", 0.1178, 0.254, 0.2207], ["O", "8j", 0.1221, 0.1786, 0.7038], ["O", "8j", 0.1526, 0.3654, 0.5018], ["O", "8j", 0.157, 0.3822, -0.0025]], "relaxed_in": "r²SCAN", "starting_structure": "a calculated one from the Alexandria database"}, "ground_state": {"method": "r²SCAN", "program": "dft", "energy_above_hull_meV_per_atom": 50, "magnetic_order": "none"}, "notes_on_the_results": {"notes": ["Electrons, whose edge lies at a point near k = (0.43, 0, 0.06): 8.04 mₑ at 29° from the normal to the ab plane, 22.3 at 3° from [10−1] and 72 along b, with a harmonic mean of 16.4. Their density-of-states mass, with all bands and valleys, is 9.99 mₑ. At the edge's own wavevector, the next band lies 1.61 eV higher. Among the states within 0.1 eV of the edge, that vertical distance falls to about 0.82 eV.", "The valence band comes within 0.02 eV of its top at a point near k = (0.43, 0, 0.06) too.", "Holes, whose edge lies at the zone-boundary point k = (0, 1, 0): 130 mₑ along c, 15000 normal to the bc plane and 15000 along b, with a harmonic mean of 380. Their band comes within 0.02 eV of that edge at a point near k = (0.43, 0, 0.06), where the gap counts as direct. Their density-of-states mass, with all bands and valleys, is 24.0 mₑ. At the edge's own wavevector, the next band lies 0.79 eV lower. Among the states within 0.1 eV of the edge, that vertical distance falls to about 0.70 eV."], "on_the_method": {"known_error": "We have no test on bands as narrow as its electrons' and holes', whose masses depend strongly on the functional, and whose real carriers often hop as small polarons."}}, "run_times": {"this_property": ["r²SCAN single point with band energies, 4 runs (39 atoms, 24 k-points): from 19 s (bands at 44 k-points) to 59 s (bands at 320 k-points) on 16 vCPUs (AMD EPYC), summing to 2.7 min.", "r²SCAN single point with band energies (39 atoms, 24 k-points, bands at 2 k-points): 21 s on 4 vCPUs (AMD EPYC).", "BoltzTraP2, band interpolation and Boltzmann transport (39 atoms, 2 bands, 106 irreducible k-points): 2 s on 4 vCPUs (AMD EPYC).", "Together these used 44 vCPU-minutes."]}}